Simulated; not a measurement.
{"formula": "Y2PdAu", "space_group": "P4/mmm", "property": "plasma frequency and Fermi velocity", "method": {"name": "r²SCAN", "program": "The DFT code and BoltzTraP2 26.3.1", "known_error": "In our tests on 28 metals, its plasma frequencies missed the measured ones by 13% in the median and were mostly too high, most of all in the magnets Fe and FeSn, at 1.7 and 2.6 times the measured."}, "notes": ["BoltzTraP2 interpolated the bands from 225 irreducible k-points. The sums over the Fermi surface are at 300 K, without spin–orbit coupling. The plasma frequency is Drude's, unscreened. All electrons are taken to have one mean free path λ, which isn't calculated. Correlations that make electrons heavier are left out."], "caution": "The crystal's structure or ground state is in some doubt; see the notes after the results.", "values": {"plasma_frequency_eV": 5.93, "rms_fermi_velocity_1e5_m_per_s": 6.76, "resistivity_times_mean_free_path_1e-16_ohm_m2": 9.82, "lowest_plasma_frequency_eV": 5.82, "highest_plasma_frequency_eV": 5.98, "resistivity_times_mean_free_path_along_best_axis_1e-16_ohm_m2": 9.71, "resistivity_times_mean_free_path_along_worst_axis_1e-16_ohm_m2": 10.1}, "structure": {"cell": {"a": 5.003, "c": 3.556}, "sites": [["Y", "2e", 0, 0.5, 0.5], ["Pd", "1a", 0, 0, 0], ["Au", "1c", 0.5, 0.5, 0]], "relaxed_in": "r²SCAN", "starting_structure": "a calculated one from the Alexandria database"}, "ground_state": {"method": "r²SCAN", "program": "dft", "energy_above_hull_meV_per_atom": 48, "magnetic_order": "none"}, "notes_on_the_results": {"notes": ["The plasma frequency is 5.98 eV in the ab plane and 5.82 along c, with a root mean square of 5.93. On their own k-mesh, these sums have 0.66 states per eV and atom at the Fermi level.", "The resistivity times λ is 9.71 × 10⁻¹⁶ Ω m² in the ab plane and 10.1 along c, with a harmonic mean of 9.82.", "The remaining notes are on the crystal's structure and ground state.", "The crystal lies 48 meV per atom above another structure of this formula, one from Alexandria in space group P2_1/m."]}, "run_times": {"this_property": ["r²SCAN single point with band energies, 3 runs (4 atoms, 504 k-points): from 9 s (bands at 90 k-points) to 16 s (bands at 320 k-points) on 4 vCPUs (Intel Xeon), summing to 37 s.", "BoltzTraP2, band interpolation and Boltzmann transport, 2 runs (4 atoms, 4 bands): 11 s (90 irreducible k-points) and 11 s (225 irreducible k-points) on 4 vCPUs (AMD EPYC).", "Together these used 3.9 vCPU-minutes."]}}